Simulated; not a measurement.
{"formula": "NiSbO2", "space_group": "C222_1", "property": "refractive index and optical absorption", "method": {"name": "r²SCAN+U by independent particles, moved to HSE06's gap, without excitons, local fields, phonons or spin–orbit coupling", "program": "dft", "known_error": "We have no test on magnets, and in our tests on 54 other crystals with direct gaps over 1.2 eV, it missed the refractive index measured below the gap by 3% on average."}, "notes": ["HSE06 can hold up moments and open a false gap in a compound that is really a metal, as many with one d electron or a mixed valence are.", "The onsets share the error of HSE06's gap. In our tests on 44 magnetic insulators of 3d metals, HSE06 missed the measured gap, mostly an edge of absorption, by 0.7 eV on average, and was usually too wide.", "The remaining notes are on the crystal's structure and ground state.", "In our tests on oxides, the gap in r²SCAN with a U missed measured ones by 0.5 eV on average, and was about as often too wide as too narrow.", "r²SCAN+U can choose the wrong magnetic order, or give one to a crystal that really has none."], "caution": "The crystal's structure or ground state is in some doubt; see the notes after the results.", "structure": {"cell": {"a": 5.193, "b": 8.673, "c": 4.936}, "sites": [["Ni", "4b", 0, 0.0191, 0.25], ["Sb", "4b", 0, 0.6636, 0.25], ["O", "8c", 0.1548, 0.1669, 0.9713]], "relaxed_in": "r²SCAN+U (U = 2.4 eV on Ni)", "starting_structure": "a calculated one from the Alexandria database"}, "values": {"refractive_index_at_long_wavelengths": 3.02, "electronic_permittivity": 9.15, "refractive_index_at_589_nm": 2.92, "refractive_index_at_589_nm_by_polarisation": {"along a": 3.3, "along b": 2.73, "along c": 2.75}, "birefringence_at_long_wavelengths": 1.089, "birefringence_at_589_nm": 0.573, "abbe_number": null, "onset_of_direct_absorption_at_1_per_μm_eV": 0.84, "onset_above_band_gap_eV": 0.01, "onset_of_direct_absorption_at_10_per_μm_eV": 1.56, "direct_absorption_at_589_nm_per_μm": 16, "efficiency_of_an_ideal_solar_cell_0.5_μm_thick_by_direct_absorption_percent": 26.1}, "ground_state": {"method": "r²SCAN+U", "program": "dft", "energy_above_hull_meV_per_atom": 295, "magnetic_order": "antiferromagnetic"}, "notes_on_the_results": {"notes": ["Every transition is moved up by 0.46 eV, which makes the least direct gap 0.83 eV, as in HSE06. That is also its band gap.", "The transition across r²SCAN+U's least direct gap is allowed: its Kane energy 2|p|²/m is 1.09 eV, as a mean over polarisations (3.3 along a, 0.00 along b and 0.00 along c).", "Some polarisation reaches 1 per μm at 0.83 eV, and at 1.24 eV all of them do, a spread of 0.41 eV. By axis, it is first reached at 0.83 eV along a, 1.24 eV along b and 0.95 eV along c.", "Up to 8 eV, the mean ε₂, smoothed by 0.1 eV, has peaks of 5.3 at 2.7 eV, 5.6 at 3.5 eV, 6.5 at 4.6 eV and 5.8 at 6.0 eV.", "Light of 589 nm lies above the direct gap, so the index there is the real part of a complex one, which we haven't tested and which can change fast with the wavelength. The mean index doesn't rise from 656 nm to 486, where it is 2.95 and 2.86, so it has no Abbe number.", "Sunlight (AM1.5G) offers 53.0 mA/cm² above the band gap of 0.83 eV, of which a film 500 nm thick on a mirror, with no reflection at its front, absorbs 52.4. With only the radiative loss of a perfect absorber with that gap, a film's efficiency would be 26.1%. That is as uncertain as the absorption near the edge.", "The shift exceeds the gap that it corrects, so the strength of the absorption near the edge is uncertain. Where that absorption is strong, the index is uncertain too, even at long wavelengths. In a magnet one shift for all transitions is crude, and those within an ion's own shell, which colour many such crystals, are missing. Its magnetic order, with its orbitals, has less symmetry than the given structure, and so adds to any difference between polarisations. Domains, or warmth, would average that part out. If p, d or f levels of Sb form a band edge, spin–orbit coupling mixes them, which can shrink the spread between polarisations.", "The remaining notes are on the crystal's structure and ground state.", "The lowest calculated mixture of competing phases rests on the fitted energy of Ni, with which that metal's compounds are usually off by 0.1 eV for each of its atoms, and seldom by over 0.3. Alloys and other metal-rich compounds of Ni are left out in r²SCAN+U, and one of them might lower the mixture."]}, "run_times": {"this_property": ["HSE06 single point with band energies, 2 runs (16 atoms, 32 k-points, bands at 6 k-points, spin-polarised): 50 to 55 s each on 16 vCPUs (AMD EPYC).", "PBEsol+U single point, 2 runs (16 atoms, 12 k-points, spin-polarised): 10 s each on 4 vCPUs (AMD EPYC).", "PBEsol+U search for the lowest filling of the orbitals (16 atoms, 12 k-points, spin-polarised, light settings): 18 s on 4 vCPUs (AMD EPYC).", "r²SCAN+U single point with independent-particle optics (16 atoms, 420 k-points, 210-point k-mesh for the optics, 159 bands, k·p interpolation between the k-points, spin-polarised): 2.3 min on 16 vCPUs (AMD EPYC).", "r²SCAN+U single point with independent-particle optics (16 atoms, 420 k-points, 1 k-point for the optics, 39 empty bands, spin-polarised): 88 s on 16 vCPUs (AMD EPYC).", "Together these used 90 vCPU-minutes."]}}